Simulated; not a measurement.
{"formula": "Zr2GeAs3", "space_group": "P-4m2", "property": "electric field gradients and quadrupole couplings", "method": {"name": "r²SCAN", "program": "dft", "known_error": "In our tests on 74 crystals, 83 quadrupole couplings of various elements lay typically 10% from the measured ones, and within 25% four times in five, though small ones can be far off."}, "notes": ["The gradients are for atoms at rest. Vzz is the tensor's principal value of largest size. A coupling is the size of eQVzz/h, for the isotope's tabulated quadrupole moment Q (Stone, IAEA, INDC(NDS)-0833, 2021). A site's number counts its element's sites in the structure's order."], "caution": "Some of these results are doubtful; see the notes after them.", "structure": {"cell": {"a": 3.717, "c": 8.277}, "sites": [["Zr", "2g", 0, 0.5, 0.2685], ["Ge", "1a", 0, 0, 0], ["As", "1b", 0.5, 0.5, 0], ["As", "2g", 0, 0.5, 0.6169]], "relaxed_in": "r²SCAN", "starting_structure": "a calculated one, made by putting other elements into a structure from the Materials Project or the Crystallography Open Database and relaxing it with the learned potential PET-OMat"}, "values": {"sites": {"Zr": {"Vzz_1e21_V_per_m2": -1.53, "asymmetry": 0.37, "isotope": "91Zr", "quadrupole_coupling_size_MHz": 6.5, "highest_NQR_line_MHz": 1.9}, "Ge": {"Vzz_1e21_V_per_m2": -20.5, "asymmetry": 0.0, "isotope": "73Ge", "quadrupole_coupling_size_MHz": 97.0, "highest_NQR_line_MHz": 16.2}, "As1": {"Vzz_1e21_V_per_m2": -16.8, "asymmetry": 0.0, "Vzz_axis": "along c", "isotope": "75As", "quadrupole_coupling_size_MHz": 126, "highest_NQR_line_MHz": 63.0}, "As2": {"Vzz_1e21_V_per_m2": 4.1, "asymmetry": 0.18, "Vzz_axis": "along c (towards a neighbouring Zr)", "isotope": "75As", "quadrupole_coupling_size_MHz": 30.8, "highest_NQR_line_MHz": 15.5}}}, "ground_state": {"method": "r²SCAN", "program": "dft", "energy_above_hull_meV_per_atom": 29, "magnetic_order": "none"}, "notes_on_the_results": {"notes": ["By Löwdin's projections, As1's p orbital along the axis of Vzz holds 1.36 electrons, and the two across it 1.08 each on average; As2's p orbital along the axis of Vzz holds 1.21 electrons, and the two across it 1.24 each on average. These counts move charge from anions to cations, so they compare only between sites with like neighbours, and to about 0.03 electron. In our tests such counts followed large changes of a gradient, but not always those of about 10%.", "At Zr and Ge, a coarser mesh of k-points may change the gradient by up to a quarter, or by 0.04 × 10²¹ V/m² where it is small."]}, "run_times": {"this_property": ["r²SCAN single point with electric field gradients (6 atoms, 3,388 k-points): 19 s on 16 vCPUs (Intel Xeon).", "r²SCAN single point with electric field gradients (6 atoms, 1,620 k-points): 27 s on 4 vCPUs (AMD EPYC).", "r²SCAN single point (6 atoms, 768 k-points): 29 s on 4 vCPUs (AMD EPYC).", "Together these used 8.8 vCPU-minutes."]}}